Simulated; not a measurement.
{"formula": "Ca3VN3", "space_group": "Cmcm", "property": "relaxed structure and formation energy", "method": {"name": "r²SCAN", "program": "dft", "known_error": "On compounds other than oxides and halides in our tests, it missed measured formation enthalpies by 0.06 eV per atom and volumes by 1.6% on average. Its competing phases and elements may have used any of our builds. Put on one zero, their energies agreed within 0.13 meV per atom in nine of ten, but about one magnetic run in fifty ended in another state."}, "notes": ["A learned potential took the relaxation's first steps, and DFT finished it. No distortion of lower symmetry was looked for, except any that an order of spins or orbitals brings, so the crystal may be unstable against one.", "The hull is built from a list of measured and predicted phases of these elements, in the same method. Most of those were relaxed by a learned potential and then loosely by DFT, which in a few left the potential's cell as it was.", "In our tests the cohesive energies of 22 transition metals missed by 0.4 eV per atom on average, and a compound carries its elements' errors in proportion.", "A label such as Ca1 counts that element's sites, in the structure's order.", "The formation energy is relative to fcc Ca, bcc V and N₂ molecules.", "Our list of phases has no other structure of this formula, so none was compared."], "values": {"formation_energy_eV_per_atom": -1.264, "energy_above_hull_meV_per_atom": 0, "cohesive_energy_eV_per_atom": 4.88, "band_gap_eV": 1.06, "gap_is_direct": false, "least_direct_gap_eV": 1.26, "density_g_per_cm3": 3.2, "volume_Å3_per_atom": 15.82, "magnetic_order": "none", "dimensions_of_bonding": 3, "is_polar": false, "nearest_neighbours_Å": {"V–N": 1.8, "Ca–N": 2.43}, "neighbours": {"Ca1": "5 N (1 at 2.43, 2 at 2.53 and 2 at 2.61 Å) [CaN₅ square pyramid]", "Ca2": "5 N at 2.43 to 2.81 Å", "V": "3 N (2 at 1.80 and 1 at 1.81 Å) [VN₃ trigonal plane]", "N1": "1 V at 1.81 Å and 5 Ca (3 at 2.43 and 2 at 2.53 Å)", "N2": "1 V at 1.80 Å and 5 Ca at 2.48 to 2.81 Å"}, "shortest_distances_of_other_pairs_Å": {"Ca–V": 3.11, "Ca–Ca": 3.35}, "lowest_mixture_of_other_formulas": [{"formula": "Ca5VN5", "space_group": "Pbcm", "share_of_atoms": 0.873, "formation_energy_eV_per_atom": -1.285, "structure_is_from": "the Materials Project"}, {"formula": "V2N", "space_group": "P-31m", "share_of_atoms": 0.095, "formation_energy_eV_per_atom": -1.094, "structure_is_from": "the Materials Project"}, {"formula": "Ca", "share_of_atoms": 0.032}], "energy_above_that_mixture_meV_per_atom": -38}, "measured": ["Measured at an unlisted temperature: a = 8.536 Å, b = 10.377 Å and c = 5.064 Å (Vennos and DiSalvo, Journal of Solid State Chemistry, 1992; COD 1005057). The relaxed volume is 1.2% smaller. In the measured cell, the relaxed fractional coordinates put every atom within 0.01 Å of its measured place.", "Measured: volume 16.04 Å³/atom (diffraction).", "Measured: volume 16.02 Å³/atom (diffraction)."], "structure": {"cell": {"a": 8.49, "b": 10.329, "c": 5.053}, "sites": [["Ca", "4c", 0, 0.1083, 0.25], ["Ca", "8g", 0.2138, 0.3848, 0.25], ["V", "4c", 0, 0.6973, 0.25], ["N", "4c", 0, 0.8728, 0.25], ["N", "8g", 0.1928, 0.6241, 0.25]], "relaxed_in": "r²SCAN", "before_relaxation": {"source": "a measured one from the Crystallography Open Database", "space_group": "Cmcm", "cell": {"a": 8.536, "b": 10.377, "c": 5.064}, "sites": [["Ca", "4c", 0, 0.1085, 0.25], ["Ca", "8g", 0.2138, 0.3841, 0.25], ["V", "4c", 0, 0.6972, 0.25], ["N", "4c", 0, 0.873, 0.25], ["N", "8g", 0.1932, 0.6247, 0.25]]}}, "notes_on_the_results": {"notes": ["Through its 5 N, Ca1 shares edges with 8 Ca, and corners with 4 Ca (Ca–N–Ca 77 to 171°) and 5 V. Through its 5 N, Ca2 shares edges with 7 Ca and 1 V, and corners with 6 Ca (Ca–N–Ca 77 to 174°) and 3 V. Through its 3 N, V shares edges with 2 Ca, and corners with 11 Ca.", "The relaxed crystal is itself among the listed phases, one from the Materials Project, and the Materials Project or the COD lists a sample in its space group.", "No moments survive from a start with parallel spins.", "The band gap is indirect, from the zone-boundary point k = (0, 0, 0.5) to a point near k = (0.3, 0, 0). The least direct gap lies at a point near k = (0.02, 0.02, 0.49). Here k is in the reciprocal axes of the conventional cell.", "At its size, the gap in r²SCAN is typically 20 to 40% too narrow, by our tests, and can be under half the real one."]}, "run_times": {"relaxation_and_ground_state": ["r²SCAN single point, 2 runs (14 atoms): 12 s (48 k-points, spin-polarised) and 16 s (192 k-points) on 4 vCPUs (Intel Xeon 6975P-C).", "r²SCAN relaxation (14 atoms, 48 k-points, 5 steps): 20 s on 4 vCPUs (Intel Xeon Platinum 8488C).", "r²SCAN single point with band energies, 6 runs (14 atoms, 48 k-points): from 6 s (bands at 7 k-points) to 21 s (bands at 69 k-points) on 4 vCPUs, summing to 61 s.", "Together these used 7.3 vCPU-minutes."]}}